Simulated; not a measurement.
{"formula": "C16H13Br2ClN2O3", "space_group": "P2_1", "property": "band gap", "method": {"name": "HSE06, without phonons or spin–orbit coupling, but for the values that name the coupling", "program": "dft", "known_error": "In our tests on crystals of molecules or rare-gas atoms, HSE06's gap was 2 to 4.6 eV narrower than our G₀W₀'s and 3.8 narrower than one measured band gap, though 0.3 above one edge of absorption."}, "notes": ["Coordinates of k are in the reciprocal axes of the conventional cell."], "structure": {"cell": {"a": 8.077, "b": 13.69, "c": 8.388, "beta": 116.02}, "sites": [["C", "2a", 0.0278, 0, 0.2651], ["C", "2a", 0.0419, 0.8007, 0.6067], ["C", "2a", 0.0472, 0.5638, 0.043], ["C", "2a", 0.0939, 0.5524, 0.9019], ["C", "2a", 0.1089, 0.1497, 0.4678], ["C", "2a", 0.1537, 0.6155, 0.1965], ["C", "2a", 0.1829, 0.0638, 0.4052], ["C", "2a", 0.1958, 0.3055, 0.0727], ["C", "2a", 0.2616, 0.5947, 0.927], ["C", "2a", 0.2652, 0.3059, 0.9478], ["C", "2a", 0.2898, 0.357, 0.2291], ["C", "2a", 0.3163, 0.6567, 0.2108], ["C", "2a", 0.3747, 0.6454, 0.0792], ["C", "2a", 0.4267, 0.3576, 0.9852], ["C", "2a", 0.4486, 0.9611, 0.5752], ["C", "2a", 0.4503, 0.4059, 0.2548], ["H", "2a", 0.0548, 0.4698, 0.6732], ["H", "2a", 0.066, 0.3418, 0.5], ["H", "2a", 0.0986, 0.9398, 0.2354], ["H", "2a", 0.1068, 0.8449, 0.7258], ["H", "2a", 0.0708, 0.2659, 0.0488], ["H", "2a", 0.1102, 0.6235, 0.3007], ["H", "2a", 0.1437, 0.775, 0.564], ["H", "2a", 0.1967, 0.2663, 0.824], ["H", "2a", 0.2709, 0.0907, 0.3461], ["H", "2a", 0.2431, 0.361, 0.3316], ["H", "2a", 0.2639, 0.0066, 0.6644], ["H", "2a", 0.5051, 0.6747, 0.0948], ["H", "2a", 0.4836, 0.3601, 0.8894], ["O", "2a", 0.0396, 0.2189, 0.345], ["O", "2a", 0.112, 0.1544, 0.6133], ["O", "2a", 0.5052, 0.9643, 0.4612], ["N", "2a", 0.2928, 0.0056, 0.5584], ["N", "2a", 0.4808, 0.9065, 0.864], ["Br", "2a", 0.1732, 0.0072, 0.9699], ["Br", "2a", 0.3455, 0.5822, 0.7492], ["Cl", "2a", 0.4493, 0.7252, 0.3975]], "relaxed_in": "r²SCAN+rVV10", "starting_structure": "a measured one from the Crystallography Open Database"}, "values": {"band_gap_eV": 4.4, "gap_type": "direct", "valence_top_at": "Γ", "conduction_bottom_at": "Γ", "least_direct_gap_eV": 4.4, "band_gap_with_spin_orbit_eV": 4.39}, "ground_state": {"method": "r²SCAN+rVV10", "program": "dft", "energy_above_hull_meV_per_atom": 295, "band_gap_eV": 3.55, "magnetic_order": "none"}, "notes_on_the_results": {"notes": ["The conduction bands are as low at the zone-boundary point k = (0.5, 0, −0.5), to within 0.01 eV.", "The gap with spin–orbit coupling is HSE06's, less the 0.01 eV that the coupling takes from the gap in r²SCAN on this structure."]}, "run_times": {"this_property": ["HSE06 single point with band energies (74 atoms, 10 k-points, bands at 6 k-points): 64 s on 32 vCPUs (Intel Xeon).", "r²SCAN single point, 2 runs (74 atoms): 25 s (12 k-points) and 51 s (48 k-points) on 16 vCPUs (Intel Xeon).", "r²SCAN single point with band energies, 2 runs (74 atoms, 12 k-points): 33 s (bands at 18 k-points) and 46 s (bands at 48 k-points) on 16 vCPUs (Intel Xeon).", "r²SCAN+SOC single point with band energies (74 atoms, 12 k-points, with a search for the band edges over many further k-points): 4.8 min on 16 vCPUs (Intel Xeon).", "Together these used 2.5 vCPU-hours.", "Of these, the runs added for a study of the band edges with spin–orbit coupling (methods run: r²SCAN, r²SCAN+SOC) used 2.0 vCPU-hours.", "A calculation may also rest on runs that weren't added for it."]}}